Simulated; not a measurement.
{"formula": "BaMg(CO3)2", "space_group": "R-3c", "property": "band gap under pressure", "method": {"name": "r²SCAN, from cells of slightly less and more volume with the shape and atoms relaxed, at 0 K", "program": "dft", "known_error": "In our tests of r²SCAN on nine mostly stiff crystals without moments, the gap's dE/d ln V was on average 1.0 eV from the measured one and its dE/dP 7 meV per GPa, though a soft crystal's error per GPa can be many times that."}, "notes": ["The remaining notes are on the crystal's structure and ground state.", "The gap in r²SCAN is typically 20 to 30% too narrow, by our tests."], "structure": {"cell": {"a": 5.025, "c": 33.489}, "sites": [["Ba", "6a", 0, 0, 0.25], ["Mg", "6b", 0, 0, 0], ["C", "12c", 0, 0, 0.1306], ["O", "36f", 0.0418, 0.4821, 0.2962]], "relaxed_in": "r²SCAN", "starting_structure": "a calculated one from the Materials Project"}, "values": {"gap_slope_with_pressure_meV_per_GPa": -25.0, "gap_slope_with_log_volume_eV": 1.71, "least_direct_gap_slope_with_log_volume_eV": 1.71, "hydrostatic_bulk_modulus_GPa": 68.4}, "measured": ["The measured bulk modulus is 66.2 GPa, at 298 K, by x-ray diffraction under pressure, on a single crystal (Pippinger et al., Physics and Chemistry of Minerals, 2014).", "A bulk modulus that is fitted to volumes under pressure depends on how fast the fit lets it rise with pressure, and can be off by several per cent. At room temperature it also tends to lie below its value at 0 K.", "Measured: bulk modulus 66.2 GPa (single crystal, single-crystal X-ray diffraction in a diamond-anvil cell)."], "ground_state": {"method": "r²SCAN", "program": "dft", "energy_above_hull_meV_per_atom": 1, "band_gap_eV": 4.98, "magnetic_order": "none"}, "notes_on_the_results": {"notes": ["With 2% less and more volume (steps of 0.02 in ln V), and the shape and atoms relaxed, the pressure changes by +1.42 and −1.31 GPa, which is a bulk modulus of 68.4 GPa. Each 1% of volume changes a by 0.12% and c by 0.76%.", "The r²SCAN gap changes by −37 meV when squeezed and by +31 meV when stretched, so dE/d ln V is 1.71 eV and dE/dP is −25.0 meV per GPa.", "The gap stays direct, so the least direct gap has nearly the same slope.", "The remaining notes are on the crystal's structure and ground state.", "The crystal's relaxation began in space group C2/c with 20 atoms in the primitive cell, and ended within 0.03 Å of the higher symmetry of space group R-3c."]}, "run_times": {"this_property": ["r²SCAN relaxation in a fixed cell, 7 runs (20 atoms, 180 k-points): from 12 s (1 step) to 34 s (6 steps) on 16 vCPUs (AMD EPYC), summing to 2.7 min.", "r²SCAN single point with band energies, 3 runs (20 atoms, bands at 52 k-points): from 8 s to 11 s (both of those: 36 k-points) on 16 vCPUs (AMD EPYC), summing to 29 s.", "Together these used 51 vCPU-minutes."]}}